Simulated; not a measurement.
{"material": "amorphous SiO₂/largely crystalline HfO₂ with an oxide layer of 50% Hg and 50% Zr", "family": "dipole layers between amorphous silica and largely crystalline hafnia", "design": {"dopant": "Zr", "codopant": "Hg", "share": 50}, "added_cations_1e14_per_cm2": {"Hg": 3.63, "Zr": 3.63}, "method": "Learned potentials made this structure. NEP89 quenched the two films, and PET-MAD relaxed them, and then, with every mass set to 25 u, melted the middle of the stack at 5000 K, held it at 3200 K for 4.5 ps, cooled it to 1400 K in 9 ps and then to 100 K, and relaxed it. r²SCAN at 500 eV (PAW, Γ point, dipole correction) then relaxed it for up to 12 steps, towards 0.12 eV/Å. Atoms tagged 0 stayed where the potentials put them, and those tagged 2 moved as one body. The undoped stacks' and crystalline oxides' values were calculated beforehand in the DFT code, with the same PAW files. A threshold shift is the vacuum step of a blank, which is the same stack with a layer of HfO₂, less this stack's.", "check_against_measurements": "This method missed its check: for six elements, differences between mean shifts were 0.32 V off, where 0.25 was allowed and predicting no change gives 0.44. That supports a large change's direction, and not its size. The other quantities are unchecked. No measured shift was compared for Hg. No measured shift was compared for Zr.", "limits": "There is no silicon channel, gate metal or fixed charge, and the layer was put at the interface by hand. The potentials have no explicit long-range electrostatics. PET-MAD's energies favour large dipoles more than r²SCAN's do, so it probably exaggerates differences between layers. The slab's free faces can set its gap. The melt's height is fixed by an assumed volume for each oxide, which the added thickness mostly repeats.", "note": "This is one small glass. Its step scatters from glass to glass by 0.6 to 1.2 V, depending on the layer, so only the mean of many is a prediction. A state's shares are as the DFT code divides it among the atoms, and another division would give other shares.", "zero_of_the_shifts": "The blank only adds HfO₂ to HfO₂, which should shift nothing, yet its vacuum step lies 0.26 ± 0.05 V from that of the stack with no layer, for an unknown cause. So the zero of these shifts is unsure by about that much, and those from the blank were mostly more negative than the measured ones.", "r2SCAN": {"vacuum_step_hafnia_less_silica_eV": -0.8, "slab_gap_eV": 2.967, "highest_filled_state_shares": {"O": 0.95, "Si": 0.0, "Hf": 0.05, "Zr": 0.0, "Hg": 0.0}, "lowest_empty_state_shares": {"O": 0.51, "Si": 0.02, "Hf": 0.01, "Zr": 0.05, "Hg": 0.41}, "threshold_shift_V": -0.991, "largest_force_left_eV_per_angstrom": 0.108, "dopants": {"Hg": {"effective_coordination_number": 2.16, "oxygen_bond_angstrom": 2.022, "share_of_its_oxygens_on_Si": 0.5, "share_of_its_oxygens_on_Hf": 0.25}, "Zr": {"effective_coordination_number": 4.45, "oxygen_bond_angstrom": 2.028, "share_of_its_oxygens_on_Si": 0.2, "share_of_its_oxygens_on_Hf": 0.47}}, "Si_O_Si_bridges": 45, "oxygens_on_one_Si": 6, "O_O_bonds": 0}, "structure_from_the_learned_potentials": {"cell_angstrom": [10.5, 10.5, 29.0], "elements": "O O Si O Si O Si O O O O Si O Si O O Si O O O O O O Si O O O O Si O O O Si Si Si O O Si O O Si O Si O O Si Si O O Si O Si Si O Si Si O O O O O O O O O O O Si O O Si Si Hf O O Hf O Hf Hf O O O O O O Hf O Hf O O O O O Hf Hf O Hf Hf O O Hf Hf O O Hf Hf Hf O O Hf O Hf O O O O O O Hf Hf O O O Hf O Hf O O O O O O O O O O O O Hf O O O Hf Hf O O O Zr Zr O O O O Zr Hg Hg Zr O Hg O O O Hg O", "tags": "11100011000100101010111111001111011110100100110001010000101110011011010122222211221222221121222212211121121121211122221212121121112111112112112111111111111111111111", "positions_angstrom": [[7.126, 2.985, 10.394], [3.329, 5.856, 10.147], [0.524, 6.159, 10.747], [10.055, 2.446, 8.906], [4.059, 4.326, 5.956], [10.076, 6.903, 7.747], [4.112, 9.519, 13.328], [0.91, 1.372, 16.536], [9.13, 8.247, 5.869], [6.52, 6.773, 7.71], [8.006, 0.011, 5.801], [5.078, 9.345, 10.472], [5.602, 4.932, 5.89], [1.937, 6.441, 5.648], [1.204, 7.184, 9.675], [5.473, 0.71, 6.538], [4.972, 6.684, 14.05], [7.048, 4.171, 7.942], [10.483, 9.202, 10.623], [9.766, 10.467, 7.654], [8.747, 0.521, 10.131], [5.64, 7.945, 9.9], [4.302, 10.034, 9.245], [4.069, 1.128, 9.155], [5.335, 2.07, 8.824], [9.668, 6.817, 11.346], [3.003, 5.303, 5.11], [2.064, 6.485, 7.273], [7.76, 0.1, 11.349], [7.154, 3.842, 12.951], [2.658, 3.493, 9.418], [4.343, 6.514, 15.584], [3.913, 1.186, 6.382], [9.152, 8.284, 10.851], [6.258, 3.369, 9.121], [6.248, 10.377, 10.853], [2.516, 9.367, 13.701], [9.46, 9.825, 6.164], [5.183, 4.492, 9.545], [7.665, 1.368, 7.995], [1.809, 9.397, 5.905], [8.218, 7.971, 9.554], [6.841, 5.403, 6.887], [6.835, 9.361, 7.914], [8.257, 9.152, 11.922], [10.377, 3.194, 10.346], [6.793, 7.977, 8.769], [0.389, 10.054, 5.38], [3.007, 0.001, 5.672], [3.105, 5.49, 11.728], [3.948, 2.685, 5.663], [3.673, 4.69, 9.037], [1.074, 7.456, 8.108], [0.328, 6.162, 5.343], [9.141, 1.09, 8.67], [9.542, 6.713, 6.221], [4.665, 0.476, 13.696], [3.537, 4.511, 7.436], [1.583, 6.018, 11.988], [4.088, 6.155, 12.815], [0.266, 4.739, 10.024], [3.166, 1.264, 7.828], [1.465, 8.93, 7.468], [6.442, 6.187, 14.288], [4.124, 9.111, 11.74], [2.218, 7.992, 5.143], [7.75, 1.326, 12.385], [7.78, 2.881, 11.87], [8.254, 5.712, 6.107], [1.083, 2.383, 11.103], [6.946, 0.243, 7.044], [2.61, 2.79, 10.858], [9.773, 8.856, 23.453], [2.77, 2.358, 21.884], [8.018, 4.762, 23.88], [8.022, 0.948, 22.365], [9.768, 2.361, 21.881], [4.52, 0.948, 22.368], [2.706, 7.967, 19.715], [7.942, 1.204, 20.284], [2.77, 7.606, 21.868], [1.021, 10.0, 23.885], [8.052, 9.006, 20.104], [8.024, 10.005, 23.886], [9.772, 5.079, 22.065], [6.272, 8.857, 23.457], [6.27, 10.333, 22.076], [1.023, 6.194, 22.348], [1.057, 3.768, 19.968], [2.806, 4.044, 18.159], [4.518, 10.004, 23.89], [0.993, 6.526, 20.164], [9.776, 7.607, 21.865], [2.772, 3.612, 23.466], [6.271, 3.615, 23.461], [8.019, 2.319, 23.837], [2.825, 2.622, 19.759], [9.77, 3.613, 23.463], [9.773, 10.333, 22.069], [9.781, 9.316, 18.148], [9.795, 2.676, 19.789], [8.048, 5.102, 18.438], [4.523, 2.317, 23.841], [4.521, 8.997, 19.782], [6.28, 7.841, 19.752], [1.021, 0.947, 22.363], [6.231, 2.573, 19.738], [0.976, 9.081, 20.038], [1.021, 7.558, 23.824], [9.797, 7.942, 19.748], [1.022, 4.756, 23.881], [1.085, 5.247, 18.504], [3.197, 3.861, 11.931], [9.757, 6.606, 18.19], [6.271, 5.08, 22.06], [8.024, 7.564, 23.819], [6.266, 2.359, 21.881], [2.773, 5.077, 22.067], [4.475, 10.431, 18.314], [8.022, 6.197, 22.346], [4.575, 6.463, 20.209], [4.523, 4.761, 23.882], [4.718, 9.58, 16.5], [2.771, 8.855, 23.456], [7.913, 8.342, 15.958], [8.048, 10.481, 18.689], [1.017, 2.314, 23.838], [9.376, 6.273, 14.277], [2.065, 3.283, 14.661], [9.649, 1.267, 18.402], [6.273, 7.61, 21.867], [6.535, 9.14, 18.152], [4.556, 1.238, 20.218], [1.051, 1.257, 20.203], [8.032, 3.686, 19.934], [2.561, 9.297, 18.13], [4.525, 7.563, 23.819], [4.516, 3.775, 20.042], [4.478, 5.208, 18.6], [2.771, 10.331, 22.072], [0.624, 8.144, 15.425], [2.878, 1.253, 18.292], [4.522, 6.196, 22.346], [1.004, 0.106, 18.54], [8.093, 5.47, 16.433], [5.054, 8.348, 14.017], [0.821, 5.336, 16.438], [9.449, 7.086, 16.08], [0.546, 3.365, 15.88], [9.413, 3.378, 14.884], [5.956, 6.705, 18.002], [7.915, 6.436, 20.057], [3.498, 1.459, 10.662], [8.089, 4.859, 14.445], [3.38, 1.905, 14.228], [1.246, 9.245, 12.138], [6.0, 8.095, 16.388], [6.219, 4.12, 18.23], [2.417, 7.2, 15.722], [6.294, 1.168, 18.248], [9.834, 3.989, 18.134], [9.309, 3.278, 11.535], [0.84, 10.149, 15.562], [2.794, 6.556, 18.266]]}, "structure_after_r2SCAN": {"cell_angstrom": [10.5, 10.5, 29.0], "elements": "O O Si O Si O Si O O O O Si O Si O O Si O O O O O O Si O O O O Si O O O Si Si Si O O Si O O Si O Si O O Si Si O O Si O Si Si O Si Si O O O O O O O O O O O Si O O Si Si Hf O O Hf O Hf Hf O O O O O O Hf O Hf O O O O O Hf Hf O Hf Hf O O Hf Hf O O Hf Hf Hf O O Hf O Hf O O O O O O Hf Hf O O O Hf O Hf O O O O O O O O O O O O Hf O O O Hf Hf O O O Zr Zr O O O O Zr Hg Hg Zr O Hg O O O Hg O", "tags": "11100011000100101010111111001111011110100100110001010000101110011011010122222211221222221121222212211121121121211122221212121121112111112112112111111111111111111111", "positions_angstrom": [[7.124, 2.986, 10.385], [3.323, 5.889, 10.167], [0.446, 6.147, 10.708], [10.055, 2.446, 8.906], [4.059, 4.326, 5.956], [10.076, 6.903, 7.747], [4.009, 9.575, 13.341], [0.49, 1.509, 16.583], [9.13, 8.247, 5.869], [6.52, 6.773, 7.71], [8.006, 0.011, 5.801], [5.072, 9.355, 10.494], [5.602, 4.932, 5.89], [1.937, 6.441, 5.648], [1.179, 7.179, 9.675], [5.473, 0.71, 6.538], [4.699, 6.767, 14.173], [7.048, 4.171, 7.942], [10.453, 9.188, 10.606], [9.766, 10.467, 7.654], [8.746, 0.521, 10.128], [5.639, 7.964, 9.902], [4.285, 10.05, 9.275], [4.062, 1.143, 9.165], [5.324, 2.086, 8.822], [9.608, 6.808, 11.33], [3.003, 5.303, 5.11], [2.064, 6.485, 7.273], [7.756, 0.109, 11.347], [7.106, 3.837, 12.927], [2.639, 3.539, 9.432], [4.005, 6.735, 15.682], [3.913, 1.186, 6.382], [9.12, 8.282, 10.848], [6.248, 3.384, 9.125], [6.244, 10.396, 10.852], [2.426, 9.373, 13.705], [9.46, 9.825, 6.164], [5.177, 4.514, 9.543], [7.665, 1.368, 7.995], [1.809, 9.397, 5.905], [8.215, 7.976, 9.539], [6.841, 5.403, 6.887], [6.835, 9.361, 7.914], [8.242, 9.157, 11.922], [10.361, 3.205, 10.339], [6.793, 7.977, 8.769], [0.389, 10.054, 5.38], [3.007, 0.001, 5.672], [3.021, 5.536, 11.743], [3.948, 2.685, 5.663], [3.666, 4.722, 9.044], [1.074, 7.456, 8.108], [0.328, 6.162, 5.343], [9.141, 1.09, 8.67], [9.542, 6.713, 6.221], [4.505, 0.564, 13.656], [3.537, 4.511, 7.436], [1.465, 5.948, 11.957], [3.812, 6.334, 12.89], [0.186, 4.746, 9.957], [3.166, 1.264, 7.828], [1.465, 8.93, 7.468], [6.045, 5.999, 14.295], [4.13, 9.122, 11.771], [2.218, 7.992, 5.143], [7.761, 1.329, 12.388], [7.771, 2.886, 11.868], [8.254, 5.712, 6.107], [1.082, 2.434, 11.114], [6.946, 0.243, 7.044], [2.611, 2.834, 10.873], [9.317, 9.327, 23.526], [2.313, 2.83, 21.957], [7.562, 5.234, 23.952], [7.566, 1.419, 22.437], [9.311, 2.832, 21.954], [4.064, 1.419, 22.44], [2.262, 8.395, 19.775], [7.506, 1.677, 20.35], [2.314, 8.077, 21.941], [0.565, 10.471, 23.958], [7.61, 9.477, 20.189], [7.568, 10.476, 23.958], [9.315, 5.55, 22.138], [5.816, 9.328, 23.53], [5.814, 10.804, 22.148], [0.567, 6.665, 22.42], [0.622, 4.217, 20.054], [2.362, 4.466, 18.232], [4.062, 10.475, 23.963], [0.528, 6.967, 20.21], [9.32, 8.078, 21.938], [2.316, 4.083, 23.539], [5.814, 4.086, 23.534], [7.563, 2.79, 23.91], [2.374, 3.069, 19.843], [9.313, 4.084, 23.536], [9.316, 10.804, 22.142], [9.324, 9.773, 18.227], [9.335, 3.125, 19.879], [7.589, 5.528, 18.517], [4.066, 2.788, 23.914], [4.097, 9.442, 19.817], [5.851, 8.3, 19.822], [0.565, 1.418, 22.436], [5.776, 3.022, 19.814], [0.52, 9.505, 20.105], [0.565, 8.029, 23.896], [9.338, 8.368, 19.789], [0.565, 5.228, 23.954], [0.622, 5.652, 18.572], [3.196, 3.909, 11.951], [9.323, 7.048, 18.172], [5.815, 5.551, 22.132], [7.568, 8.035, 23.892], [5.81, 2.83, 21.954], [2.317, 5.548, 22.14], [3.998, 10.893, 18.389], [7.566, 6.668, 22.418], [4.116, 6.925, 20.27], [4.066, 5.232, 23.954], [4.28, 10.009, 16.566], [2.315, 9.326, 23.528], [7.448, 8.544, 15.934], [7.612, 10.938, 18.767], [0.561, 2.785, 23.911], [8.949, 6.401, 14.264], [1.886, 3.326, 14.756], [9.212, 1.747, 18.455], [5.817, 8.081, 21.94], [6.167, 9.551, 18.182], [4.089, 1.687, 20.282], [0.598, 1.708, 20.277], [7.554, 4.153, 20.027], [2.123, 9.747, 18.222], [4.069, 8.034, 23.892], [4.063, 4.231, 20.126], [4.032, 5.642, 18.676], [2.315, 10.802, 22.145], [0.214, 8.298, 15.329], [2.418, 1.72, 18.348], [4.066, 6.667, 22.419], [0.544, 0.531, 18.633], [7.732, 5.673, 16.476], [4.93, 8.439, 14.131], [0.451, 5.543, 16.474], [8.98, 7.303, 16.031], [0.356, 3.536, 15.941], [9.218, 3.516, 14.982], [5.539, 7.12, 18.086], [7.5, 6.908, 20.11], [3.489, 1.502, 10.662], [7.785, 4.906, 14.52], [3.183, 1.936, 14.264], [1.186, 9.248, 12.14], [5.543, 8.509, 16.49], [5.761, 4.539, 18.303], [2.007, 7.3, 15.718], [5.834, 1.596, 18.336], [9.371, 4.461, 18.298], [9.301, 3.27, 11.533], [0.424, 10.251, 15.689], [2.343, 6.994, 18.306]]}, "run_times": ["melt and quench of 2 cells with the learned potential PET-MAD, 64 runs (164 atoms): 2,432 to 6,068 s each on 4 vCPUs (AMD EPYC, Intel Xeon).", "r²SCAN relaxation, 117 runs (164 atoms): 139 to 2,108 s each on 16 vCPUs (AMD EPYC, Intel Xeon).", "HSE06 single point, 2 runs (164 atoms): 415 to 482 s each on 16 vCPUs (AMD EPYC)."]}